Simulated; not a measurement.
{"formula": "Rh5Ga6", "space_group": "Immm", "property": "phonon-limited electrical resistivity", "method": {"name": "Harmonic phonons and their coupling to the electrons by linear response in r²SCAN, without spin–orbit coupling, and then the Boltzmann equation, whose result our own script scales to the converged plasma energy", "program": "dft", "known_error": "In our tests it gave 0.35 to 1.6 times the measured resistivities of 37 compounds, and typically 0.85 times."}, "notes": ["The mesh of phonons stands for a supercell 13 Å wide. The electrons' smearing of 0.4 eV, with which the phonons were calculated, can hide a weak charge-density wave. For the sums over the Fermi surface, the phonons and their coupling were interpolated onto a much denser mesh.", "The resistivity that is given without an axis is the inverse of the conductivity's mean over directions, the mean free path is a mean too, and the plasma energy a root mean square.", "In our tests on 20 superconductors, λ in r²SCAN was typically 1.5 times the value inferred from experiment."], "caution": "Some of these results are doubtful; see the notes after them.", "values": {"resistivity_300K_microohm_cm": 18, "resistivity_by_axis_300K_microohm_cm": {"a": 12, "b": 30, "c": 23}, "resistivity_rise_300K_percent_per_K": 0.36, "resistivity_77K_microohm_cm": 3.1, "resistivity_of_8nm_wire_along_best_of_three_axes_300K_microohm_cm": 21, "current_weighted_mean_free_path_300K_nm": 11, "drude_lifetime_300K_fs": 15, "electronic_thermal_conductivity_by_wiedemann_franz_300K_W_per_m_K": 40, "plasma_energy_eV": 4.3, "plasma_energy_by_axis_eV": {"a": 5.5, "b": 3.3, "c": 3.6}, "root_mean_square_fermi_speed_1e6_m_per_s": 0.59, "states_of_both_spins_at_fermi_level_per_eV_per_atom": 0.29, "electron_phonon_coupling_lambda": 0.31, "transport_electron_phonon_coupling": 0.3, "phonon_energy_below_which_half_of_the_transport_coupling_lies_meV": 14, "phonon_energy_below_which_half_of_the_resistivity_at_77K_lies_meV": 13}, "structure": {"cell": {"a": 4.24, "b": 5.828, "c": 12.732}, "sites": [["Rh", "2a", 0, 0, 0], ["Rh", "4i", 0, 0, 0.3271], ["Rh", "4j", 0.5, 0, 0.1608], ["Ga", "4h", 0, 0.2311, 0.5], ["Ga", "8l", 0, 0.2599, 0.1612]], "relaxed_in": "r²SCAN", "starting_structure": "a calculated one from the Alexandria database"}, "ground_state": {"method": "r²SCAN", "program": "dft", "energy_above_hull_meV_per_atom": 10, "magnetic_order": "none"}, "notes_on_the_results": {"notes": ["In μΩ cm, the resistivity is 1207 times the transport coupling, λ_tr, over the square of the plasma energy in eV, times 0.97 for how fully 300 K excites the phonons, and times 0.96 for the rest: the current favours the states that scatter least, and the bands change within kT of the Fermi level. The rise with temperature and the value at 77 K are by Ziman's formula, which at 77 K lay 10 to 80% above the full Boltzmann equation in our tests.", "The wire is a square one along a, the best of three directions at right angles, whose walls scatter every electron diffusely. Wires in other directions may differ: in our two tests on cubic metals, they gave up to 7% more in NiAl, and about twice as much in ReO₃.", "The mean free path isn't scaled to the converged plasma energy, and its convergence with the mesh for the Fermi surface wasn't checked. With an eighth of the points on the mesh for the Fermi surface, the resistivity comes out within 1%, and the wire's differs by under 1%. The full mesh's density of states is within 3% of the converged one. The phonons' own mesh wasn't refined. The phonons were calculated directly at none of the wavevectors that would double the primitive cell, so an instability there could be missed."]}, "run_times": {"this_property": ["r²SCAN single point, 2 runs (11 atoms): 16 s (64 k-points) and 27 s (540 k-points) on 4 vCPUs (Intel Xeon).", "r²SCAN relaxation (11 atoms, 243 k-points, 3 steps): 6 s on 16 vCPUs (Intel Xeon).", "r²SCAN DFPT electron–phonon coupling with its ground state, Boltzmann resistivity and Eliashberg equations (11 atoms, 243 k-points, 9-point q-mesh, 4,608-point fine k- and q-mesh): 60 min on 60 vCPUs (AMD EPYC).", "Together these used 60 vCPU-hours."]}}